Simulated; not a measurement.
{"title": "Selective deposition: MoCl₅ [molybdenum pentachloride] on a layer of the inhibitor SiMe₂(C₂H₄CF₃)(NMe₂) [(dimethylamino)dimethyl(3,3,3-trifluoropropyl)silane] on amorphous SiO₂ with 4.1 OH per nm²", "layer": {"each_molecule_binds_by": "SiMe₂(C₂H₄CF₃)(NMe₂) + H* → SiC₅H₁₀F₃* + C₂H₇N", "molecules_in_the_full_cell": 3, "molecules_per_nm2": 2.1, "note": "The layer is taken as given here, whether or not it would form and last at a process's temperature."}, "notation": "A star marks what is bound to the surface, and an inhibitor's group is written as its formula in square brackets.", "series": [{"series": "Selective deposition: MoCl₅ [molybdenum pentachloride] on a layer of SiMe₂(C₂H₄CF₃)(NMe₂) [(dimethylamino)dimethyl(3,3,3-trifluoropropyl)silane] on each surface", "what_changes": "the surface"}, {"series": "Selective deposition: each precursor on a layer of SiMe₂(C₂H₄CF₃)(NMe₂) [(dimethylamino)dimethyl(3,3,3-trifluoropropyl)silane] on amorphous SiO₂ with 4.1 OH per nm²", "what_changes": "the precursor"}, {"series": "Selective deposition: MoCl₅ [molybdenum pentachloride] on a layer of each inhibitor on amorphous SiO₂ with 4.1 OH per nm²", "what_changes": "the inhibitor"}], "method": {"slab": "The slab was cut from a glass that the learned potential PET-MAD-S 1.6 quenched from the melt, and that r²SCAN+rVV10 relaxed to zero stress. Its lower part is held, and the cut bonds there are capped with H or OH. That potential chose which silanols to condense, and annealed the top, and r²SCAN+rVV10 then chose among several forms. Learned potentials proposed the layer's packing. For this record DFT relaxed all but the 34 held atoms of the slab's 155 (Si₃₂C₁₅H₃₉O₆₀F₉), in a periodic cell of 12.05 by 12.04 Å at 91° (1.45 nm²) that is 30 Å high. Those atoms and that height are the full layer's.", "dft": "Plane-wave PAW DFT, with a cutoff of 570 eV (around which the plane waves fade out), the Γ point alone, Gaussian smearing of 0.01 eV and a dipole correction. Each gas is one molecule in a box, at the same cutoff. Structures were converged on r²SCAN+rVV10's own forces, to 0.05 eV/Å, or at worst 0.1, unless a doubt says otherwise, by our optimiser, in which a learned potential only chooses the next point. Each energy is then a single point with a search for lower electronic states, magnetic ones included. The values in HSE06-D3(BJ), optB88-vdW and rev-vdW-DF2 are such single points on r²SCAN+rVV10's structures, and not those methods' own minima or saddles.", "search": "The structures were proposed by the potential PET-MAD (PET-MAD-S 1.6, learned from r²SCAN without spin), with D3(BJ) added. For binding, the whole precursor was dropped on the layer from up to 32 starts, and the lowest were briefly annealed with the layer. A reaction's own start counts as bound too, unless the potential's way in to it has a hump that would hinder it. A lower start behind such a hump is noted, or listed as a reaction if it binds by over 1.8 eV. Each search's energies count from the lowest, in DFT, of a few forms of the layer alone, among them any lower one that it had itself made. These reactions were searched, unless a note says otherwise: the sort that is fastest on the clean face and up to two others, at the roomiest places that the layer leaves, and the likeliest of a few sorts of attack on the inhibitor. For each, the precursor was lowered into the layer from up to 32 starts, held with its bonds half made, and annealed. The lowest structures were climbed to saddles, or scanned along those bonds. Where the top was low, the precursor was also drawn back out by stages, to look for a higher point on its way in. DFT then converged the best path's top and its products, but didn't follow the path between them. A saddle has a negative curvature in DFT along the reacting bonds, and may have soft unstable motions besides. Where none was reached, the top is a structure that springs held, without the springs' energy, which can lie above or below the true saddle. Where the way in has a top too, the values are for the one whose free energy at 500 K is estimated to be higher, and each rate takes whichever is higher by its own method and temperature. A second learned potential also annealed some of the best structures, and its structure is used where DFT found that clearly lower. A lower pose or path, or another reaction altogether, may exist.", "states": "All of these are r²SCAN+rVV10's, unless a key names another method. An atom's number is its place in the cell, and a bonded neighbour is any atom within about 1.3 times the sum of the covalent radii, which at a saddle can be a mere contact. Energies count from the surface before the step, with any arriving gas far away. Atoms' moments are Hirshfeld's. A slab's gap and edges are those of the whole thin slab at its k-points, surface states and underside included, so they aren't the material's own. The dipole is the whole cell's, and is positive where its positive end is on top. The room above a site is the mean distance to the inhibitors' nearest heavy atom from points 1.5, 3 and 4.5 Å above it, each counted up to 6 Å. Positions are those of the precursor and the atoms that hold it, with the vacuum along +z.", "rates": "Rates are by transition-state theory, from each named method's energies on r²SCAN+rVV10's structures, with a value for each temperature. The spread is the range of the methods' logarithms. rev-vdW-DF2 and optB88-vdW are close kin, so their agreement shows little. Gases are ideal, with their translation, rigid rotation, symmetry number and spin. Calculated vibrations are r²SCAN+rVV10's harmonic ones, of the whole molecule and of the surface's light atoms that it engages. A small imaginary one counts as real, and any under 50 cm⁻¹ is raised to that. Vibrations from the clean face are r²SCAN+rVV10's harmonic ones for the same sort of state without the inhibitor, so they leave out any entropy that crowding takes. Estimated vibrations come from a rule of ours, which turns a gas's rigid motions into soft vibrations and is fitted to calculated ones, so their prefactors are only typical ones. On 919 calculated states, most of them outside that fit, it misses the free energy's thermal part by 12% on average (about 13-fold in a rate at 280 °C), and by far more with bulky ligands, so it's shifted to match a like calculated state where there is one. Every site is taken to cover 0.2 nm², to match the calculated one, to ignore its neighbours and to trap each molecule that strikes it while it's empty. Desorption follows from that by detailed balance. “At once” marks a constant over kT/h, about 10¹³ s⁻¹, where this theory fails and no spread is given. A reaction's rate is how fast an unreacted site is converted for good, if that were its only reaction. A product can fall back until its by-product leaves, or until a further step uses it up, which is assumed to take a second. Only the time that a site spends unreacted is counted, so a rate can exceed that step's. The rate includes the wait for a molecule, so it can't exceed the collisions, and methods that all reach that limit may still differ on the barrier. Tunnelling, other conformers and a weakly bound molecule's free gliding are left out, so the spread isn't the whole error. These are single steps on an ideal face, and not rates of growth."}, "known_errors": ["This method's transition states missed our check against measurements: r²SCAN+rVV10 put 18 of 19, mostly of small molecules on silicon and metals, lower against the gas than experiments do, and was off by 0.38 eV on average (76% of their mean size, or 3.7 decades in a rate at 250 °C), and rev-vdW-DF2 by 0.30 eV (59%). A second check judged r²SCAN+rVV10's mean errors by pass marks that we fixed beforehand. Its measurements are mostly of small molecules, and its desorptions mostly of weakly bound ones, near 200 K. The 55 free-energy barriers to desorption from metals were 22% off, mostly too high, which passes, but is no better than guessing one value for all (rev-vdW-DF2 was 30% off, mostly too low, and misses). Without Au and Ag r²SCAN+rVV10's error is 32%, which would miss. The 31 on bare oxides and graphite were 18% off, which passes (rev-vdW-DF2 was 29% off, and misses). The 20 prefactors of desorption were 1.5 decades off, mostly too high, which only just passes, but is no better than guessing one value for all. The 16 free-energy barriers to a first reaction on metals were 26% off, mostly too low, which misses (rev-vdW-DF2 was 26% off, mostly too low, and misses). The 14 free-energy barriers to a layer's decomposition on metals were 51% off, mostly too high, which misses, and is no better than guessing one value for all (rev-vdW-DF2 was 50% off, and misses). The worst was four times too high, in a perfect layer that left its fragments no free site, and 3 more layers gave no value. The 10 chances that a precursor reacts at a collision were 4.2 decades off, too high in 8, which misses, and is no better than guessing one value for all (rev-vdW-DF2 was 4.0 decades off, too high in 8, and misses). About half of those references are our estimates from the dose that saturates a face, whereas the calculation is for its best site. The 12 chances that H₂ or CH₄ reacts at a collision with a metal were 1.6 decades off, too high in 12, which passes (rev-vdW-DF2 was 1.0 decades off, too high in 10, and passes). The 43 full layers' densities were 27% off, which misses. On metals the outcome was right for 42 of 43 molecules that react on heating, and 18 of 27 that leave whole, which misses. Another 5 of its slowest cases hadn't ended. No rate was checked for a precursor of Mo, Ru or Hf, on a native oxide, or for any precursor on a layer.", "The layer is one packing in a small periodic cell, on an ideal slab, and a missing molecule repeats in every cell. A real layer has a range of gaps, and boundaries and dirt, and can spread aside to make room. A co-reactant can also change it, as by hydrolysing a silane's remaining ligands. So these numbers don't say whether a real film grows. No barrier in a layer has been checked against a measurement.", "Forty cases on layers were searched again, from another seed and with twice the effort. In r²SCAN+rVV10, 76 bound states moved by 0.06 eV on average (5% of the binding), and three were lower by 0.2 to 0.9 eV. 126 reactions' tops moved by 0.15 eV (13% of their mean distance from the gas's level): 12 were lower by 0.2 to 1.3 eV, and 14 higher by 0.2 to 1.0. So the fastest rate at 250 °C moved over a hundredfold on 17 of 75 faces. Both searches share their potentials and their rules for sites, and can miss the same path.", "Outside the rates, energies are electronic ones, extrapolated to no smearing, with no zero-point, thermal or entropy terms and no spin–orbit coupling. They hold for this slab and coverage, and the slab's size wasn't varied for this case.", "These are calculated steps on ideal slabs, and no forecast of whether or where a film grows, even where the methods agree. A rule that we built on such steps called 22 of 50 published cases of selective deposition rightly (44%), where always saying “no selectivity” gets 25.", "The SiO₂ slab isn't in its lowest form. The values here count from the slab as it was prepared, unless they say otherwise."], "doubts": ["This is one patch of 1.5 nm² of one glass, whose sites differ from each other and from other patches'. It has strained small rings, and hollows about 5 Å deep."], "on_the_full_layer": {"the_layer_alone": {"room_above_the_roomiest_site_Å": 2.8, "gap_eV": {"r²SCAN+rVV10": 5.73, "HSE06-D3(BJ)": 6.66}, "band_edges_from_the_vacuum_eV": {"r²SCAN+rVV10": {"highest_filled": -7.45, "lowest_empty": -1.72}, "HSE06-D3(BJ)": {"highest_filled": -8.12, "lowest_empty": -1.46}}, "dipole_e_Å": -0.35}, "binding": {"value": {"quantity": "adsorption energy of the whole precursor, which is negative where it binds", "eV": {"r²SCAN+rVV10": -0.63, "HSE06-D3(BJ)": -0.69, "optB88-vdW": -0.81, "rev-vdW-DF2": -0.5}, "agreement": "The slab's 4 methods with dispersion agree on the sign, and span 0.31 eV, or 49% of r²SCAN+rVV10's value."}, "held_by": "no bond or hydrogen bond, going by distances", "shortest_distances_Å": {"its Cl to an inhibitor's H": 2.8}, "height_of_its_Mo_above_the_undisturbed_layer's_highest_heavy_atom_Å": -0.9, "bader_charge_of_the_bound_molecule_e": 0.03}, "reactions": [{"sort": "exchange of its Cl with the face's O–H", "equation": "O–H* + MoCl₅ → O–MoCl₄* + HCl"}, {"sort": "an attack across the Si–O bond that anchors the inhibitor", "equation": "O–[C₅H₁₀F₃Si]* + MoCl₅ → O–MoCl₄* + [C₅H₁₀F₃Si]Cl"}], "not_searched": ["The clean face's reaction MoCl₅ → MoCl₄* + Cl* wasn't searched here."], "rates": {"celsius": [250, 400, 550], "gas_pressure_Pa": 10, "log10_collisions_with_a_site_per_second": [4.1, 4.1, 4.0], "the_whole_molecule": {"vibrations": "estimated", "entropy_of_adsorption_J_per_mol_K_at_400_C_and_1_bar": -166, "desorption": {"log10_prefactor_per_second_at_400_C": 16.5, "arrhenius_activation_energy_eV_at_400_C": {"r²SCAN+rVV10": 0.48, "optB88-vdW": 0.66, "HSE06-D3(BJ)": 0.54}, "log10_rate_constant_per_second": {"r²SCAN+rVV10": [11.9, 12.9, "at once"], "rev-vdW-DF2": ["at once", "at once", "at once"], "optB88-vdW": [10.1, 11.6, 12.5], "HSE06-D3(BJ)": [11.3, 12.5, 13.2]}}, "log10_share_of_sites_taken_if_it_did_not_react": {"r²SCAN+rVV10": [-7.7, -8.8, -9.5], "rev-vdW-DF2": [-8.9, -9.8, -10.3], "optB88-vdW": [-6.0, -7.5, -8.4], "HSE06-D3(BJ)": [-7.2, -8.4, -9.2], "spread": [2.9, 2.3, 1.9]}}, "reactions": [{"equation": "O–H* + MoCl₅ → O–MoCl₄* + HCl"}, {"equation": "O–[C₅H₁₀F₃Si]* + MoCl₅ → O–MoCl₄* + [C₅H₁₀F₃Si]Cl, where the inhibitor's group is in square brackets", "vibrations": "estimated", "over_its_transition_state_from_the_bound_molecule": {"log10_prefactor_per_second_at_400_C": 12.2, "log10_rate_constant_per_second": {"r²SCAN+rVV10": [-9.1, -4.4, -1.4], "rev-vdW-DF2": [-9.0, -4.3, -1.3], "optB88-vdW": [-9.7, -4.8, -1.7], "HSE06-D3(BJ)": [-9.8, -4.9, -1.8], "spread": [0.8, 0.6, 0.5]}}, "log10_rate_per_site_per_second_if_it_were_the_only_reaction": {"r²SCAN+rVV10": [-16.8, -13.2, -10.9], "rev-vdW-DF2": [-17.9, -14.1, -11.6], "optB88-vdW": [-15.7, -12.3, -10.1], "HSE06-D3(BJ)": [-17.0, -13.3, -11.0], "spread": [2.2, 1.8, 1.5]}}]}}, "on_the_layer_with_one_molecule_missing": {"the_layer_alone": {"room_above_the_roomiest_site_Å": 4.6, "gap_eV": {"r²SCAN+rVV10": 5.83, "HSE06-D3(BJ)": 6.74}, "band_edges_from_the_vacuum_eV": {"r²SCAN+rVV10": {"highest_filled": -7.63, "lowest_empty": -1.8}, "HSE06-D3(BJ)": {"highest_filled": -8.3, "lowest_empty": -1.56}}, "dipole_e_Å": -0.4}, "binding": {"value": {"quantity": "adsorption energy of the whole precursor, which is negative where it binds", "eV": {"r²SCAN+rVV10": -0.89, "HSE06-D3(BJ)": -0.96, "optB88-vdW": -1.04, "rev-vdW-DF2": -0.71}, "agreement": "The slab's 4 methods with dispersion agree on the sign, and span 0.33 eV, or 37% of r²SCAN+rVV10's value."}, "held_by": "bonding of its Mo to the face's O and hydrogen bonding of its Cl to the face's H", "shortest_distances_Å": {"its Cl to the face's H": 2.58, "its Mo to the face's O": 2.44}, "height_of_its_Mo_above_the_undisturbed_layer's_highest_heavy_atom_Å": -2.8, "bader_charge_of_the_bound_molecule_e": -0.04}, "reactions": [{"sort": "exchange of its Cl with the face's O–H", "equation": "O–H* + MoCl₅ → O–MoCl₄* + HCl", "outcome": "DFT converged a saddle, which in the learned potential leads from the whole precursor to the products. On the way in between the inhibitors, the potential found no hump that lay above both its own top of the reaction and a level 1.1 eV under the gas.", "values": [{"quantity": "energy of the saddle, from the layer and the gas apart", "eV": {"r²SCAN+rVV10": -0.05, "HSE06-D3(BJ)": -0.09, "optB88-vdW": -0.21, "rev-vdW-DF2": 0.09}, "agreement": "The slab's 4 methods with dispersion disagree on the sign, and span 0.30 eV, about a value near zero."}, {"quantity": "barrier, from the bound precursor to the saddle", "eV": {"r²SCAN+rVV10": 0.84, "HSE06-D3(BJ)": 0.87, "optB88-vdW": 0.83, "rev-vdW-DF2": 0.8}, "agreement": "The slab's 4 methods with dispersion span 0.07 eV, or 8% of r²SCAN+rVV10's value."}, {"quantity": "that top less the same reaction's on the clean face, each from its own reactants apart, in its own cell and at its own best site, which needn't be the same one", "eV": {"r²SCAN+rVV10": 0.36, "HSE06-D3(BJ)": 0.41, "optB88-vdW": 0.41, "rev-vdW-DF2": 0.4}, "agreement": "The slab's 4 methods with dispersion agree on the sign, and span 0.05 eV, or 14% of r²SCAN+rVV10's value."}, {"quantity": "reaction energy with all the products on the surface, from the layer and the gas apart", "eV": {"r²SCAN+rVV10": -0.46, "HSE06-D3(BJ)": -0.55, "optB88-vdW": -0.63, "rev-vdW-DF2": -0.3}, "agreement": "The slab's 4 methods with dispersion agree on the sign, and span 0.33 eV, or 72% of r²SCAN+rVV10's value."}, {"quantity": "reaction energy with its last product in the gas, from the layer and the gas apart", "eV": {"r²SCAN+rVV10": -0.38, "HSE06-D3(BJ)": -0.58, "optB88-vdW": -0.53, "rev-vdW-DF2": -0.28}, "agreement": "The slab's 4 methods with dispersion agree on the sign, and span 0.30 eV, or 79% of r²SCAN+rVV10's value."}], "states": [{"state": "the reaction's top", "energy_eV": -0.05, "lengths_Å": {"H93–Cl140": 1.47, "Mo138–O92": 2.03, "O92–H93": 1.32, "Mo138–Cl140": 2.66}, "height_of_its_Mo_above_the_undisturbed_layer's_highest_heavy_atom_Å": -3.1, "bonded_neighbours_Å": {"O92": "Si71 1.66, Mo138 2.03", "H93": "Cl140 1.47", "Mo138": "O92 2.03, Cl141 2.23, Cl139 2.24, Cl142 2.30, Cl143 2.31, Cl140 2.66", "Cl140": "H93 1.47, Mo138 2.66"}, "bader_charges_e": {"O92": -1.38, "H93": 0.51, "Mo138": 2.19, "Cl140": -0.48}, "moments_muB": {"cell": 1.0, "Mo138": 0.79}, "gap_eV": {"r²SCAN+rVV10": 0.51, "HSE06-D3(BJ)": 1.69}, "dipole_e_Å": -0.44}, {"state": "the products on the surface", "energy_eV": -0.46, "lengths_Å": {"H93–Cl140": 1.31, "Mo138–O92": 1.86, "O92–H93": 3.56, "Mo138–Cl140": 2.87}, "height_of_its_Mo_above_the_undisturbed_layer's_highest_heavy_atom_Å": -3.2, "bonded_neighbours_Å": {"O92": "Si71 1.66, Mo138 1.86", "H93": "Cl140 1.31", "Mo138": "O92 1.86, Cl141 2.23, Cl139 2.29, Cl142 2.30, Cl143 2.35, Cl140 2.87", "Cl140": "H93 1.31, Mo138 2.87"}, "bader_charges_e": {"O92": -1.3, "H93": 0.38, "Mo138": 2.23, "Cl140": -0.34}, "moments_muB": {"cell": 1.0, "Mo138": 0.78}, "gap_eV": {"r²SCAN+rVV10": 0.84, "HSE06-D3(BJ)": 2.04}, "dipole_e_Å": -0.62}, {"state": "the surface without what leaves", "energy_eV": -0.38, "lengths_Å": {"Mo138–O92": 1.81}, "height_of_its_Mo_above_the_undisturbed_layer's_highest_heavy_atom_Å": -3.3, "bonded_neighbours_Å": {"O92": "Si71 1.67, Mo138 1.81", "Mo138": "O92 1.81, Cl143 2.24, Cl142 2.26, Cl141 2.31, Cl139 2.32"}, "bader_charges_e": {"O92": -1.27, "Mo138": 2.21}, "moments_muB": {"cell": 1.0, "Mo138": 0.77}, "gap_eV": {"r²SCAN+rVV10": 0.89, "HSE06-D3(BJ)": 2.09}, "dipole_e_Å": -0.68}], "positions_Å": {"the reaction's top": "Si71 10.22 0.66 14.43; O92 10.99 0.73 15.90; H93 12.23 0.35 16.11; Mo138 10.57 -0.15 17.69; Cl139 11.16 -1.31 19.50; Cl140 13.13 -0.35 17.03; Cl141 8.38 0.22 17.95; Cl142 11.04 1.85 18.72; Cl143 10.13 -2.10 16.53"}}, {"sort": "an attack across the Si–O bond that anchors the inhibitor", "equation": "O–[C₅H₁₀F₃Si]* + MoCl₅ → O–MoCl₄* + [C₅H₁₀F₃Si]Cl"}], "not_searched": ["The clean face's reaction MoCl₅ → MoCl₄* + Cl* wasn't searched here."], "rates": {"celsius": [250, 400, 550], "gas_pressure_Pa": 10, "log10_collisions_with_a_site_per_second": [4.1, 4.1, 4.0], "the_whole_molecule": {"vibrations": "estimated", "entropy_of_adsorption_J_per_mol_K_at_400_C_and_1_bar": -190, "desorption": {"log10_prefactor_per_second_at_400_C": 17.8, "arrhenius_activation_energy_eV_at_400_C": {"r²SCAN+rVV10": 0.89, "rev-vdW-DF2": 0.71, "optB88-vdW": 1.04, "HSE06-D3(BJ)": 0.96}, "log10_rate_constant_per_second": {"r²SCAN+rVV10": [9.2, 11.2, 12.4], "rev-vdW-DF2": [11.0, 12.5, "at once"], "optB88-vdW": [7.8, 10.0, 11.4], "HSE06-D3(BJ)": [8.5, 10.6, 11.9], "spread": [3.2, 2.5, null]}}, "log10_share_of_sites_taken_if_it_did_not_react": {"r²SCAN+rVV10": [-5.1, -7.1, -8.3], "rev-vdW-DF2": [-6.8, -8.4, -9.4], "optB88-vdW": [-3.6, -6.0, -7.4], "HSE06-D3(BJ)": [-4.4, -6.5, -7.9], "spread": [3.2, 2.4, 2.0]}}, "reactions": [{"equation": "O–H* + MoCl₅ → O–MoCl₄* + HCl", "vibrations": "calculated and from the clean face and estimated", "over_its_transition_state_from_the_bound_molecule": {"log10_prefactor_per_second_at_400_C": 13.2, "arrhenius_activation_energy_eV_at_400_C": {"r²SCAN+rVV10": 0.84, "rev-vdW-DF2": 0.8, "optB88-vdW": 0.84, "HSE06-D3(BJ)": 0.87}, "log10_rate_constant_per_second": {"r²SCAN+rVV10": [5.1, 6.9, 8.0], "rev-vdW-DF2": [5.5, 7.2, 8.3], "optB88-vdW": [5.2, 6.9, 8.1], "HSE06-D3(BJ)": [4.8, 6.7, 7.9], "spread": [0.7, 0.5, 0.4]}}, "log10_reverse_rate_constant_per_second": {"r²SCAN+rVV10": [7.6, 8.3, 8.8], "rev-vdW-DF2": [7.8, 8.5, 9.0], "optB88-vdW": [7.5, 8.3, 8.8], "HSE06-D3(BJ)": [7.1, 8.0, 8.5], "spread": [0.7, 0.5, 0.5]}, "desorption_of_its_by_product": "at once", "log10_chance_that_a_colliding_molecule_reacts_before_it_leaves": {"r²SCAN+rVV10": [-4.1, -4.3, -4.3], "rev-vdW-DF2": [-5.5, -5.3, -5.2], "optB88-vdW": [-2.6, -3.1, -3.3], "HSE06-D3(BJ)": [-3.7, -3.9, -4.0], "spread": [2.9, 2.2, 1.9]}, "log10_rate_per_site_per_second_if_it_were_the_only_reaction": {"r²SCAN+rVV10": [0.0, -0.2, -0.3], "rev-vdW-DF2": [-1.3, -1.2, -1.1], "optB88-vdW": [1.5, 1.0, 0.7], "HSE06-D3(BJ)": [0.4, 0.1, 0.0], "spread": [2.8, 2.2, 1.8]}}, {"equation": "O–[C₅H₁₀F₃Si]* + MoCl₅ → O–MoCl₄* + [C₅H₁₀F₃Si]Cl, where the inhibitor's group is in square brackets", "vibrations": "estimated", "over_its_transition_state_from_the_bound_molecule": {"log10_prefactor_per_second_at_400_C": 13.2, "log10_rate_constant_per_second": {"r²SCAN+rVV10": [-9.5, -4.5, -1.3], "rev-vdW-DF2": [-8.5, -3.7, -0.6], "optB88-vdW": [-9.2, -4.2, -1.0], "HSE06-D3(BJ)": [-10.7, -5.4, -2.0], "spread": [2.2, 1.7, 1.4]}}, "log10_rate_per_site_per_second_if_it_were_the_only_reaction": {"r²SCAN+rVV10": [-14.6, -11.6, -9.6], "rev-vdW-DF2": [-15.3, -12.1, -10.0], "optB88-vdW": [-12.8, -10.2, -8.4], "HSE06-D3(BJ)": [-15.1, -11.9, -9.8], "spread": [2.5, 1.9, 1.6]}}]}}, "run_times": ["annealing of the layer with the learned potential PET-MAD and D3(BJ), 2 runs (137 to 155 atoms): 988 to 996 s each on 16 vCPUs (AMD EPYC).", "search for the precursor's poses on the layer with the learned potential PET-MAD and D3(BJ), 2 runs (143 to 161 atoms): 620 to 813 s each on 16 vCPUs (AMD EPYC, Intel Xeon).", "search for the precursor's reaction in the layer with the learned potential PET-MAD and D3(BJ), 4 runs (143 to 161 atoms): 2,501 to 2,798 s each on 16 vCPUs (AMD EPYC, Intel Xeon).", "r²SCAN+rVV10 relaxation of a molecule in the DFT code, with the learned potential PET-MAD choosing the steps, 4 runs (2 to 20 atoms): 24 to 93 s each on 8 vCPUs (AMD EPYC).", "r²SCAN+rVV10 single point of a molecule in the DFT code, with a search for lower electronic states, 4 runs (2 to 20 atoms): 28 to 97 s each on 8 vCPUs (AMD EPYC).", "r²SCAN+rVV10 relaxation, with the learned potential PET-MAD choosing the steps, 22 runs (123 to 161 atoms): 32 to 1,142 s each on 16 vCPUs (AMD EPYC, Intel Xeon).", "anneals by molecular dynamics, and relaxations with a learned potential, and not DFT, 6 runs (143 to 161 atoms): 121 to 183 s each on one shared H100.", "r²SCAN+rVV10 single point, with a search for lower electronic states, 18 runs (123 to 161 atoms): 46 to 750 s each on 16 vCPUs (AMD EPYC, Intel Xeon).", "r²SCAN+rVV10 search for a saddle in the DFT code, with the learned potential PET-MAD choosing the steps, 7 runs (143 to 161 atoms): 303 to 982 s each on 16 vCPUs (AMD EPYC, Intel Xeon).", "rev-vdW-DF2 single point, with a search for lower electronic states, 4 runs (137 to 155 atoms): 46 to 140 s each on 16 vCPUs (AMD EPYC, Intel Xeon).", "optB88-vdW single point, with a search for lower electronic states, 4 runs (137 to 155 atoms): 63 to 168 s each on 16 vCPUs (AMD EPYC, Intel Xeon).", "HSE06-D3(BJ) single point, with a search for lower electronic states, 4 runs (137 to 155 atoms): 176 to 584 s each on 16 vCPUs (AMD EPYC, Intel Xeon).", "rev-vdW-DF2 single point of a molecule in the DFT code, with a search for lower electronic states, 4 runs (2 to 20 atoms): 21 to 110 s each on 8 vCPUs (AMD EPYC, Intel Xeon).", "optB88-vdW single point of a molecule in the DFT code, with a search for lower electronic states, 4 runs (2 to 20 atoms): 24 to 109 s each on 8 vCPUs (AMD EPYC, Intel Xeon).", "HSE06-D3(BJ) single point of a molecule in the DFT code, with a search for lower electronic states (6 atoms): 21 s on one H100.", "HSE06-D3(BJ) single point of a molecule in the DFT code, with a search for lower electronic states (2 atoms): 23 s on 8 vCPUs (AMD EPYC).", "HSE06-D3(BJ) single point of a molecule in the DFT code, with a search for lower electronic states, 2 runs (20 atoms): 61 to 66 s each on 16 vCPUs (AMD EPYC, Intel Xeon).", "rev-vdW-DF2 single points on 7 structures in the DFT code, with a search for lower electronic states, 2 runs (143 to 161 atoms): 894 to 1,610 s each on 16 vCPUs (AMD EPYC, Intel Xeon).", "optB88-vdW single points on 7 structures in the DFT code, with a search for lower electronic states, 2 runs (143 to 161 atoms): 1,081 to 1,657 s each on 16 vCPUs (Intel Xeon).", "HSE06-D3(BJ) single points on 7 structures in the DFT code, with a search for lower electronic states, 2 runs (143 to 161 atoms): 3,321 to 3,953 s each on 16 vCPUs (AMD EPYC).", "r²SCAN+rVV10 force constants by finite differences in the DFT code, 4 runs (137 to 161 atoms): 294 to 2,838 s each on 16 vCPUs (AMD EPYC, Intel Xeon).", "r²SCAN+rVV10 force constants by finite differences in the DFT code (6 atoms): 940 s on 8 vCPUs (Intel Xeon)."]}